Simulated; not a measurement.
{"formula": "Y7Ir2Se2", "space_group": "Imm2", "property": "plasma frequency and Fermi velocity", "method": {"name": "r²SCAN", "program": "The DFT code and BoltzTraP2 26.3.1", "known_error": "In our tests on 28 metals, its plasma frequencies missed the measured ones by 13% in the median and were mostly too high, most of all in the magnets Fe and FeSn, at 1.7 and 2.6 times the measured."}, "notes": ["BoltzTraP2 interpolated the bands from 920 irreducible k-points. The sums over the Fermi surface are at 300 K, without spin–orbit coupling. The plasma frequency is Drude's, unscreened. All electrons are taken to have one mean free path λ, which isn't calculated. Correlations that make electrons heavier are left out."], "structure": {"cell": {"a": 3.923, "b": 15.233, "c": 9.252}, "sites": [["Y", "2a", 0, 0, 0], ["Y", "4d", 0, 0.1235, 0.4068], ["Y", "4d", 0, 0.3162, 0.6195], ["Y", "4d", 0, 0.3605, 0.2548], ["Ir", "4d", 0, 0.2408, 0.9209], ["Se", "2a", 0, 0, 0.6559], ["Se", "2b", 0, 0.5, 0.7515]], "relaxed_in": "r²SCAN", "starting_structure": "a calculated one, made by putting other elements into a structure from the Materials Project or the Crystallography Open Database and relaxing it with the learned potential PET-OMat"}, "values": {"plasma_frequency_eV": 1.44, "rms_fermi_velocity_1e5_m_per_s": 1.92, "resistivity_times_mean_free_path_1e-16_ohm_m2": 49.6, "lowest_plasma_frequency_eV": 0.9, "highest_plasma_frequency_eV": 2.06, "resistivity_times_mean_free_path_along_best_axis_1e-16_ohm_m2": 27.4, "resistivity_times_mean_free_path_along_worst_axis_1e-16_ohm_m2": 101}, "ground_state": {"method": "r²SCAN", "program": "dft", "energy_above_hull_meV_per_atom": 13, "magnetic_order": "none"}, "notes_on_the_results": {"notes": ["The plasma frequency is 2.06 eV along a, 1.09 along b and 0.90 along c, with a root mean square of 1.44. On their own k-mesh, these sums have 0.54 states per eV and atom at the Fermi level.", "The resistivity times λ is 27.4 × 10⁻¹⁶ Ω m² along a, 71.3 along b and 101 along c, with a harmonic mean of 49.6."]}, "run_times": {"this_property": ["r²SCAN single point with band energies, 7 runs (11 atoms, 192 k-points): from 16 s (bands at 60 k-points) to 61 s (bands at 920 k-points) on 16 vCPUs (AMD EPYC), summing to 4.6 min.", "BoltzTraP2, band interpolation and Boltzmann transport, 4 runs (11 atoms): from 3 s (7 bands, 60 irreducible k-points) to 6 s (8 bands, 920 irreducible k-points) on 4 vCPUs (Intel Xeon), summing to 15 s.", "Together these used 75 vCPU-minutes."]}}